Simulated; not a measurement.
{"formula": "LiAsF6·3H2O", "space_group": "P6_3mc", "property": "Bader charges", "method": {"name": "r²SCAN+rVV10, with Bader's analysis of the density", "program": "our DFT code", "known_error": "In our tests on over 100 crystals, our DFT code's and VASP's mean charges of an element differed by 0.01 e in the median, and by about 0.3 e at most, in perchlorates, where our DFT code's match a calculation with all the electrons."}, "notes": ["A Bader charge is not an oxidation state: in a salt it's usually smaller, and in an alloy it also counts how the atoms share the space.", "Our own script averages the atoms' charges, and gives any maximum of the density on a bond between two like atoms of a non-metal or metalloid to those atoms.", "The remaining notes are on the crystal's structure and ground state.", "The gap in r²SCAN+rVV10 is typically 20 to 30% too narrow, by our tests."], "structure": {"cell": {"a": 8.269, "c": 5.285}, "sites": [["Li", "2a", 0, 0, -0.0043], ["H", "12d", 0.0597, 0.3049, 0.2399], ["As", "2b", "1/3", "2/3", 0.8844], ["O", "6c", 0.1115, 0.8885, 0.2461], ["F", "6c", 0.2338, 0.7662, 0.6971], ["F", "6c", 0.4328, 0.5672, 0.076]], "relaxed_in": "r²SCAN+rVV10", "starting_structure": "a calculated one from the Materials Project"}, "values": {"mean_charges_e": {"Li": 0.91, "H": 0.62, "As": 3.26, "O": -1.24, "F": -0.7}, "mean_basin_volumes_Å3": {"Li": 2.9, "H": 2.1, "As": 5.0, "O": 15.9, "F": 14.7}}, "ground_state": {"method": "r²SCAN+rVV10", "program": "our DFT code", "energy_above_hull_meV_per_atom": 0, "magnetic_order": "none"}, "run_times": {"this_property": ["Our DFT code, r²SCAN+rVV10 single point with Bader charges (34 atoms, 175 k-points): 25 s on 16 vCPUs (AMD EPYC)."]}}